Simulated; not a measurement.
{"formula": "LaRh2SnSb", "space_group": "P4/nmm", "property": "magnetic moments under pressure", "method": {"name": "r²SCAN, from cells of slightly less and more volume with the shape and atoms relaxed, at 0 K", "program": "dft", "known_error": "In our tests of r²SCAN on three strongly magnetic metals, the net moment's fall with pressure was within 12% of the measured one in two of them, but three times too small in YFe₂, and in 29 crystals whose d ln m/d ln V was 1 or more, another meta-GGA found no magnetic order in half, and typically differed by a factor of two in the rest."}, "notes": ["The values leave out spin–orbit coupling.", "The remaining notes are on the crystal's structure and ground state.", "The magnetic orders were compared without spin–orbit coupling, which is strong on Rh, and can change which is lowest."], "caution": "The crystal's structure or ground state is in some doubt; see the notes after the results.", "structure": {"origin_choice": 2, "cell": {"a": 4.477, "c": 10.82}, "sites": [["La", "2c", 0.25, 0.25, 0.2501], ["Rh", "2a", 0.75, 0.25, 0], ["Rh", "2c", 0.25, 0.25, 0.6328], ["Sn", "2b", 0.75, 0.25, 0.5], ["Sb", "2c", 0.25, 0.25, 0.8699]], "relaxed_in": "r²SCAN", "starting_structure": "a calculated one from the Open Quantum Materials Database"}, "values": {"log_moment_slope_with_log_volume": 6.25, "hydrostatic_bulk_modulus_GPa": 120}, "ground_state": {"method": "r²SCAN", "program": "dft", "energy_above_hull_meV_per_atom": 0, "magnetic_order": "antiferromagnetic", "kind_of_order_is_decided_in_this_method": false}, "notes_on_the_results": {"notes": ["With 2% less and more volume (steps of 0.02 in ln V), and the shape and atoms relaxed, in the same magnetic order, the pressure changes by +2.50 and −2.31 GPa, which is a bulk modulus of 120 GPa. Each 1% of volume changes a by 0.42% and c by 0.15%.", "The integral of the spin density's size, which is 0.08 μB per atom, changes by −15.10% when squeezed and by +9.89% when stretched, so d ln m/d ln V is 6.25.", "The remaining notes are on the crystal's structure and ground state.", "The magnetic order is undecided, since the lowest states are too close to rank with confidence. DFT often gives a metal weak moments that the real one lacks, so this one's may not be real."]}, "run_times": {"this_property": ["r²SCAN relaxation in a fixed cell, 7 runs (20 atoms, 256 k-points, spin-polarised): from 49 s (1 step) to 2.3 min (4 steps) on 16 vCPUs (AMD EPYC), summing to 11 min."]}}